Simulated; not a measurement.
{"formula": "V2RuIr", "space_group": "Immm", "property": "Mössbauer parameters", "of": {"nucleus": "99Ru"}, "method": {"name": "r²SCAN", "program": "dft", "known_error": "In our tests its isomer shifts missed 11 measured ones by 0.06 mm/s on average, of a range of 1.9."}, "notes": ["The parameters are for atoms at rest. Velocities are for the γ ray of 89.4 keV. The coupling is eQVzz, for the excited level's tabulated quadrupole moment Q of +231 mb (Stone, IAEA, INDC(NDS)-0833, 2021).", "The hyperfine field rests on the calculated magnetic order, leaves out its orbital and dipolar parts, which can be as large, and isn't given as a value. In our tests on two oxides, with parallel spins, it was 0.9 and 2.9 times the measured one.", "The isomer shift is against Ru metal, from the density at the nucleus by a straight line that is fitted to the measured shifts of 11 sites. Four of those are complex ions, which we calculated in salts of our own choice. We haven't compared this nucleus's calculated couplings with measured ones.", "Spin–orbit coupling is left out, which can move the gradients at and beside Ir. In our tests it moved some heavy elements' by next to nothing, and Bi's in Bi₂Se₃ by over half.", "The gradients are those of the magnetic state, whose order, uneven filling of the orbitals or slight distortion can give a site a gradient or an asymmetry that the structure's symmetry forbids.", "Where the asymmetry is near 1, the signs and Vzz's axis say little.", "The remaining notes are on the crystal's structure and ground state.", "r²SCAN can give a metal moments that are too large, or that the real one lacks, and can choose the wrong order."], "structure": {"cell": {"a": 5.679, "b": 5.789, "c": 6.603}, "sites": [["V", "8n", 0.2479, 0.2851, 0], ["Ru", "4i", 0, 0, 0.2215], ["Ir", "4j", 0.5, 0, 0.2173]], "relaxed_in": "r²SCAN", "starting_structure": "a calculated one from the Alexandria database"}, "values": {"sites": {"Ru": {"isomer_shift_mm_per_s": 0.01, "quadrupole_coupling_mm_per_s": 0.15, "Vzz_1e21_V_per_m2": 1.92, "asymmetry": 0.9, "Vzz_axis": "along b (towards a neighbouring Ir)", "contact_hyperfine_field_T": null}}}, "ground_state": {"method": "r²SCAN", "program": "dft", "energy_above_hull_meV_per_atom": 0, "magnetic_order": "antiferromagnetic"}, "notes_on_the_results": {"notes": ["At Ru the calculation gives a contact hyperfine field of size 3.6 T.", "By Löwdin's projections, Ru's d orbitals hold 7.38 electrons, and dxy + dx²−y² − (dxz + dyz)/2 − dz² is +0.01, with z along the axis of Vzz. These counts move charge from anions to cations, so they compare only between sites with like neighbours, and to about 0.03 electron. A positive imbalance makes Vzz more positive, but uneven p orbitals, which aren't counted, often outweigh it."]}, "run_times": {"this_property": ["r²SCAN single point with electric field gradients, 2 runs (16 atoms, spin-polarised): 37 s (420 k-points) and 83 s (864 k-points) on 16 vCPUs (AMD EPYC).", "r²SCAN single point (16 atoms, 432 k-points, spin-polarised): 50 s on 16 vCPUs (AMD EPYC).", "Together these used 45 vCPU-minutes."]}}